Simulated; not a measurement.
{"formula": "Ag2PdAuI6", "space_group": "P-1", "property": "band gap", "method": {"name": "HSE06, without phonons or spin–orbit coupling", "program": "dft", "known_error": "We have no test on such magnets, and in our tests on 44 magnetic insulators of 3d metals HSE06 missed the measured gap by 0.7 eV on average."}, "notes": ["Whether the gap is direct is judged in the zone of the magnetic cell, which is twice as large as the crystal's primitive cell and folds its bands.", "Spin–orbit coupling, which is left out, may narrow this gap.", "In our tests on 207 iodides, it took 0.2 eV off the gap in the median, and up to 0.5.", "HSE06 with spin–orbit coupling isn't set up here for magnets.", "The remaining notes are on the crystal's structure and ground state.", "r²SCAN+rVV10 can choose the wrong magnetic order, or give one to a crystal that really has none."], "structure": {"cell": {"a": 7.021, "b": 7.267, "c": 7.595, "alpha": 97.09, "beta": 102.87, "gamma": 117.65}, "sites": [["Ag", "2i", 0.3715, 0.6751, 0.985], ["Pd", "1a", 0, 0, 0], ["Au", "1h", 0.5, 0.5, 0.5], ["I", "2i", 0.0739, 0.3544, 0.2157], ["I", "2i", 0.2603, 0.291, 0.7168], ["I", "2i", 0.3633, 0.0222, 0.2217]], "relaxed_in": "r²SCAN+rVV10", "starting_structure": "a calculated one from the Alexandria database"}, "values": {"band_gap_eV": 0.51, "gap_type": "indirect", "least_direct_gap_eV": 0.65, "band_gap_with_spin_orbit_eV": null, "sizes_of_the_largest_moments_within_atomic_spheres_μB": {"Au": 0.23, "I": 0.1}}, "ground_state": {"method": "r²SCAN+rVV10", "program": "dft", "energy_above_hull_meV_per_atom": 43, "band_gap_eV": 0.07, "band_gap_with_spin_orbit_eV": 0.0, "magnetic_order": "antiferromagnetic"}, "run_times": {"this_property": ["HSE06 single point with band energies, 3 runs (20 atoms, 18 k-points, spin-polarised): from 3.1 min (bands at 14 k-points) to 3.3 min (bands at 12 k-points) on 32 vCPUs (Intel Xeon), summing to 9.6 min.", "PBEsol+U single point (20 atoms, 4 k-points, spin-polarised): 21 s on 4 vCPUs (Intel Xeon).", "HSE06 single point (20 atoms, 18 k-points, spin-polarised): 1.9 min on 32 vCPUs (Intel Xeon).", "Together these used 6.1 vCPU-hours."]}}